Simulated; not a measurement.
{"formula": "AgSbAsO6", "space_group": "C2/c", "property": "Bader charges", "method": {"name": "r²SCAN, with Bader's analysis of the density", "program": "our DFT code", "known_error": "In our tests on over 100 crystals, our DFT code's and VASP's mean charges of an element differed by 0.01 e in the median, and by about 0.3 e at most, in perchlorates, where our DFT code's match a calculation with all the electrons."}, "notes": ["A Bader charge is not an oxidation state: in a salt it's usually smaller, and in an alloy it also counts how the atoms share the space.", "Our own script averages the atoms' charges, and gives any maximum of the density on a bond between two like atoms of a non-metal or metalloid to those atoms.", "The values leave out spin–orbit coupling.", "The remaining notes are on the crystal's structure and ground state.", "r²SCAN can choose the wrong magnetic order, or give one to a crystal that really has none."], "caution": "The crystal's structure or ground state is in some doubt; see the notes after the results.", "structure": {"cell": {"a": 5.004, "b": 8.95, "c": 9.625, "beta": 92.28}, "sites": [["Ag", "4a", 0, 0, 0], ["Sb", "4e", 0, 0.3023, 0.25], ["As", "4e", 0, 0.6346, 0.25], ["O", "8f", 0.1413, 0.4793, 0.3564], ["O", "8f", 0.1788, 0.2282, 0.8565], ["O", "8f", 0.2055, 0.1496, 0.3625]], "relaxed_in": "r²SCAN", "starting_structure": "a calculated one from the Alexandria database"}, "values": {"mean_charges_e": {"Ag": 1.15, "Sb": 3.05, "As": 2.85, "O": -1.18}, "mean_basin_volumes_Å3": {"Ag": 15.6, "Sb": 9.2, "As": 5.9, "O": 12.8}}, "ground_state": {"method": "r²SCAN", "program": "our DFT code", "energy_above_hull_meV_per_atom": 33, "magnetic_order": "antiferromagnetic"}, "notes_on_the_results": {"notes": ["The remaining notes are on the crystal's structure and ground state.", "The crystal's relaxation began in space group P-31c with 18 atoms in the primitive cell, and didn't keep that symmetry.", "Against the structure on which the magnetic orders were first compared, the lowest one's relaxation strains the crystal by up to 2.6% and shifts atoms by up to 0.34 Å.", "Without a U, the gap in r²SCAN of a compound with moments on an open d shell can be several times too narrow."]}, "run_times": {"this_property": ["Our DFT code, r²SCAN single point with Bader charges (36 atoms, 384 k-points, spin-polarised): 29 min on 16 vCPUs (AMD EPYC)."]}}